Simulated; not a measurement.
{"formula": "YCu4Al", "space_group": "Cmmm", "property": "plasma frequency and Fermi velocity", "method": {"name": "r²SCAN", "program": "The DFT code and BoltzTraP2 26.3.1", "known_error": "In our tests on 28 metals, its plasma frequencies missed the measured ones by 13% in the median and were mostly too high, most of all in the magnets Fe and FeSn, at 1.7 and 2.6 times the measured."}, "notes": ["BoltzTraP2 interpolated the bands from 930 irreducible k-points. The sums over the Fermi surface are at 300 K, without spin–orbit coupling. The plasma frequency is Drude's, unscreened. All electrons are taken to have one mean free path λ, which isn't calculated. Correlations that make electrons heavier are left out."], "caution": "The crystal's structure or ground state is in some doubt; see the notes after the results.", "values": {"plasma_frequency_eV": 6.0, "rms_fermi_velocity_1e5_m_per_s": 6.69, "resistivity_times_mean_free_path_1e-16_ohm_m2": 9.63, "lowest_plasma_frequency_eV": 5.34, "highest_plasma_frequency_eV": 6.45, "resistivity_times_mean_free_path_along_best_axis_1e-16_ohm_m2": 8.46, "resistivity_times_mean_free_path_along_worst_axis_1e-16_ohm_m2": 11.9}, "structure": {"cell": {"a": 5.076, "b": 8.654, "c": 4.117}, "sites": [["Y", "2a", 0, 0, 0], ["Cu", "4f", 0.25, 0.25, 0.5], ["Cu", "4i", 0, 0.3326, 0], ["Al", "2c", 0.5, 0, 0.5]], "relaxed_in": "r²SCAN", "starting_structure": "a calculated one, made by putting other elements into a structure from the Materials Project or the Crystallography Open Database and relaxing it with the learned potential PET-OMat"}, "ground_state": {"method": "r²SCAN", "program": "dft", "energy_above_hull_meV_per_atom": 0, "magnetic_order": "none"}, "notes_on_the_results": {"notes": ["The plasma frequency is 6.45 eV along c, 6.16 along b and 5.34 along a, with a root mean square of 6.00. On their own k-mesh, these sums have 0.46 states per eV and atom at the Fermi level.", "The resistivity times λ is 8.46 × 10⁻¹⁶ Ω m² along c, 9.14 along b and 11.9 along a, with a harmonic mean of 9.63.", "The remaining notes are on the crystal's structure and ground state.", "Learned potentials relaxed some other structures of this formula and put them higher, and DFT didn't calculate them, so one may still be lower."]}, "run_times": {"this_property": ["r²SCAN single point with band energies, 3 runs (6 atoms, 504 k-points): from 15 s (bands at 150 k-points) to 23 s (bands at 320 k-points) on 4 vCPUs (AMD EPYC), summing to 61 s.", "r²SCAN single point with band energies, 2 runs (6 atoms, 504 k-points): 8 s (bands at 381 k-points) and 11 s (bands at 930 k-points) on 16 vCPUs (AMD EPYC).", "BoltzTraP2, band interpolation and Boltzmann transport, 3 runs (6 atoms, 4 bands): from 9 s (150 irreducible k-points) to 12 s (930 irreducible k-points) on 4 vCPUs (Intel Xeon), summing to 31 s.", "Together these used 11 vCPU-minutes."]}}